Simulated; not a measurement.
{"formula": "ZnGeAsP", "space_group": "I-42d", "property": "random alloy", "of": {"alloy": "ZnGe(As1-xPx)2", "x": 0.5}, "method": {"name": "r²SCAN on a special quasirandom cell of 112 atoms, at 0 K and without the entropy of mixing; the gap is HSE06's without spin–orbit coupling, self-consistent on one k-point, plus what a dense mesh adds in the end members, and with degenerate band edges averaged", "program": "The DFT code, and icet 4.0 for the arrangement", "known_error": "In our tests on 14 alloys of tetrahedral semiconductors, the gap (with spin–orbit coupling, where that was calculated) was on average 0.2 eV narrower than the measured one (mostly at low temperature); outside the nitrides the bowing was on average 0.1 eV off, and usually too small; and six alloys' interaction parameters lay on average 0.03 eV from those fitted to phase diagrams, usually above."}, "notes": ["A point with no name holds a band edge of an end member, and in the alloy may lie on a valley's slope.", "The distances are means over each shared site's 4 nearest atoms.", "Coordinates of k are in the reciprocal axes of the conventional cell."], "caution": "Some of these results are doubtful; see the notes after them.", "values": {"band_gap_eV": 1.64, "band_gap_with_spin_orbit_eV": 1.58, "gap_type": null, "valence_top_at": "Γ", "conduction_bottom_at": "zone-boundary point k = (0.5, 0.5, 0)", "least_direct_gap_eV": 1.66, "gaps_to_the_conduction_edge_at_other_points_eV": {"near k = (0.14, 0, 1)": 1.69}, "bowing_at_this_x_eV": 0.16, "end_members_gaps_in_this_structure_eV": {"ZnGeAs2": 1.04, "ZnGeP2": 1.89}, "mixing_energy_meV_per_atom": 5.8, "interaction_parameter_eV_per_shared_site": 0.047, "formation_energy_eV_per_atom": -0.253, "density_g_per_cm3": 4.78, "volume_Å3_per_atom": 21.17, "volume_above_vegards_law_percent": -0.1, "mean_nearest_neighbour_distances_Å": {"Zn–As": 2.44, "Zn–P": 2.37, "Ge–As": 2.43, "Ge–P": 2.35}}, "structure": {"cell": {"a": 5.558, "c": 10.963}, "sites": [["Zn", "4a", 0, 0, 0], ["Ge", "4b", 0, 0, 0.5], [{"As": 0.5, "P": 0.5}, "8d", 0.2525, 0.25, 0.125]], "relaxed_in": "r²SCAN", "starting_structure": "one between the relaxed ZnGeAs2 and ZnGeP2, both begun in the structure of ZnGeAs2, which is a measured one from the Crystallography Open Database"}, "ground_state": {"method": "r²SCAN", "program": "dft", "energy_above_hull_meV_per_atom": 6}, "notes_on_the_results": {"notes": ["The direct and indirect gaps are too close to tell which is the smaller.", "The gap with spin–orbit coupling is HSE06's, less the 0.06 eV that the coupling takes from r²SCAN's gap in this cell.", "The bowing is of the gap from Γ to zone-boundary point k = (0.5, 0.5, 0), which is 1.31 eV in ZnGeAs2 and 2.06 in ZnGeP2.", "The structure is the supercell's average, in ZnGeAs2's symmetry, and the atoms lie up to 0.14 Å from its sites. A learned potential took the relaxation's first steps, and DFT finished it.", "The formation energy is relative to hcp Zn, diamond Ge, black P (measured enthalpies usually start from red P or else from white P, which lies higher) and black As (not its usual form).", "Another structure of this formula, one from the Materials Project in space group I2_12_12_1, lies 1 meV per atom above the crystal, which counts as a tie, and has nearly the same volume."]}, "run_times": {"this_property": ["r²SCAN single point, 3 runs (8 atoms): from 9 s (75 k-points, spin-polarised) to 9 s (200 k-points) on 4 vCPUs (AMD EPYC), summing to 27 s.", "r²SCAN relaxation (8 atoms, 5×5×5 k-mesh, 5 steps): 12 s on 4 vCPUs (AMD EPYC).", "r²SCAN single point with band energies, 2 runs (8 atoms, 147 k-points): 9 s (bands at 13 k-points) and 14 s (bands at 70 k-points) on 4 vCPUs (AMD EPYC).", "The learned potential PET-MAD, first guess at the structure, which DFT may not use (8 atoms): 13 s on 4 vCPUs (Intel Xeon).", "r²SCAN single point, 4 runs (8 atoms): from 16 s to 23 s (both of those: 112 k-points) on 4 vCPUs, summing to 77 s.", "r²SCAN relaxation (8 atoms, 75 k-points, 5 steps): 12 s on 4 vCPUs (Intel Xeon).", "r²SCAN relaxation (112 atoms, 2×2×2 k-mesh, 5 steps): 82 s on 16 vCPUs (AMD EPYC).", "r²SCAN single point with band energies, 4 runs (8 atoms): from 8 s (14 k-points, bands at 4 k-points) to 27 s (75 k-points, bands at 62 k-points) on 4 vCPUs (Intel Xeon), summing to 58 s.", "r²SCAN single point with band energies (112 atoms, 1 k-point, bands at 7 k-points): 95 s on 16 vCPUs (Intel Xeon).", "The learned potential PET-MAD, relaxations of the shaken end members, with the choice of their supercell (112 atoms): 32 s on 4 vCPUs (Intel Xeon).", "HSE06 single point with band energies, 4 runs (8 atoms, bands at 4 k-points): from 13 s (14 k-points) to 43 s (5×5×5 k-mesh) on 16 vCPUs, summing to 1.7 min.", "icet and the learned potential PET-MAD, search for a special quasirandom structure, and its relaxation to start DFT from (112 atoms): 32 s on 4 vCPUs (Intel Xeon).", "r²SCAN+SOC single point with band energies, 2 runs (8 atoms, 14 k-points, bands at 4 k-points): 16 to 24 s each on 4 vCPUs (Intel Xeon).", "r²SCAN+SOC single point with band energies (112 atoms, 1 k-point, bands at 2 k-points): 2.0 min on 16 vCPUs (Intel Xeon).", "HSE06 single point with unfolded bands (112 atoms, 1 k-point, bands at 3 k-points): 64 min on 32 vCPUs (Intel Xeon).", "Together these used 36 vCPU-hours.", "Its runs, timed or not, include those on its pure end members."]}}